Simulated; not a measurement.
{"formula": "C4H16Br3CeO4", "space_group": "P-1", "property": "effective masses", "method": {"name": "r²SCAN+rVV10 without spin–orbit coupling or phonons, as the bare bands' conductivity masses, averaged over each edge's carriers at 300 K", "program": "The DFT code and BoltzTraP2 26.3.1"}, "notes": ["A carrier's mass is the harmonic mean over directions.", "The distance to the next band is the least at one k-point, among the states within 0.1 eV of the edge.", "A density-of-states mass is that of one band with both spins which would hold as many carriers.", "The moments are held in their order, which a real crystal may have lost at 300 K. Another order, even of nearly the same energy, can halve or double a heavy mass.", "Values are capped at 50 mₑ. A heavier mass is only rough, and the interpolation's noise can make it far too light.", "Coordinates of k are in the reciprocal axes of the conventional cell.", "The remaining notes are on the crystal's structure and ground state.", "r²SCAN leaves the 4f electron of trivalent Ce at the Fermi level, which can make an insulator a metal. A partly filled 4f shell has several states in r²SCAN, and a calculation can end in one that is up to 0.1 eV per atom above the lowest.", "r²SCAN+rVV10 can choose the wrong magnetic order, or give one to a crystal that really has none."], "caution": "Some of these results are doubtful; see the notes after them.", "values": {"electron_mass_mₑ": "over 50", "electron_masses_by_direction_mₑ": {"at 28° from [110]": "over 50", "at 16° from c": "over 50", "at 2° from [1−10]": "over 50"}, "electron_density_of_states_mass_mₑ": 21, "effective_density_of_conduction_states_at_300_K_per_cm3": 2.4e+21, "conduction_bottom_at": "Γ", "distance_to_the_next_conduction_band_of_its_spin_eV": 0.0, "distance_to_the_conduction_bottom_of_the_other_spin_eV": 0.88, "hole_mass_mₑ": "over 50", "hole_masses_by_direction_mₑ": {"at 12° from a": "over 50", "at 18° from [111]": "over 50", "at 20° from [01−1]": "over 50"}, "hole_density_of_states_mass_mₑ": 21, "effective_density_of_valence_states_at_300_K_per_cm3": 2.5e+21, "valence_top_at": "zone-boundary point k = (0, 0, 0.5)", "distance_to_the_next_valence_band_of_its_spin_eV": 0.0, "distance_to_the_valence_top_of_the_other_spin_eV": 2.03}, "structure": {"cell": {"a": 8.306, "b": 8.719, "c": 10.424, "alpha": 112.4, "beta": 91.58, "gamma": 106.38}, "sites": [["Ce", "2i", 0.1647, 0.2759, 0.1803], ["H", "2i", 0.0083, 0.4118, 0.8763], ["H", "2i", 0.0191, -0.0249, 0.3576], ["H", "2i", 0.0141, 0.8303, 0.5221], ["H", "2i", 0.0817, 0.5391, 0.6646], ["H", "2i", 0.1292, 0.3468, 0.7394], ["H", "2i", 0.1587, 0.9811, 0.8072], ["H", "2i", 0.2164, 0.5509, 0.8863], ["H", "2i", 0.1912, 0.023, 0.6139], ["H", "2i", 0.2416, 0.733, 0.3689], ["H", "2i", 0.3466, 0.8388, 0.2633], ["H", "2i", 0.4017, 0.8811, 0.7153], ["H", "2i", 0.3545, 0.7687, 0.8279], ["H", "2i", 0.4068, 0.5878, 0.1386], ["H", "2i", 0.4695, 0.0369, 0.1188], ["H", "2i", 0.4942, 0.3469, 0.358], ["H", "2i", 0.4661, 0.7891, 0.3798], ["C", "2i", 0.0656, 0.9449, 0.6202], ["C", "2i", 0.1, 0.458, 0.816], ["C", "2i", 0.3468, 0.7462, 0.31], ["C", "2i", 0.456, 0.8457, 0.7923], ["O", "2i", 0.024, 0.5388, 0.7453], ["O", "2i", 0.0783, 0.8834, 0.7282], ["O", "2i", 0.3227, 0.5761, 0.2008], ["O", "2i", 0.4315, 0.2511, 0.2699], ["Br", "2i", 0.1268, 0.8829, 0.0548], ["Br", "2i", 0.2488, 0.4695, 0.4955], ["Br", "2i", 0.3588, 0.2502, 0.9382]], "relaxed_in": "r²SCAN+rVV10", "starting_structure": "a measured one from the Crystallography Open Database"}, "ground_state": {"method": "r²SCAN+rVV10", "program": "dft", "energy_above_hull_meV_per_atom": 118, "magnetic_order": "ferromagnetic", "kind_of_order_is_decided_in_this_method": false}, "notes_on_the_results": {"notes": ["The conduction band comes within 0.02 eV of its bottom at the zone-boundary point k = (0, 0.5, −0.5) too.", "Electrons, whose edge lies at Γ: 300 mₑ at 28° from [110], 770 at 16° from c and 2500 at 2° from [1−10], with a harmonic mean of 590. Their band comes within 0.02 eV of that edge at the zone-boundary point k = (0, 0.5, −0.5), where the gap counts as direct. Their density-of-states mass, that of one band with both spins which would hold as many carriers as all their valleys do, is 21.2 mₑ. At the edge's own wavevector, the next band of its spin lies 0.03 eV higher. Among the states within 0.1 eV of the edge, that vertical distance falls to zero. The other spin's edge lies about 0.88 eV higher.", "The valence band comes within 0.02 eV of its top at the zone-boundary point k = (0, 0.5, −0.5) too.", "Holes, whose edge lies at the zone-boundary point k = (0, 0, 0.5): 1900 mₑ at 12° from a, 3400 at 18° from [111] and 20000 at 20° from [01−1], with a harmonic mean of 3400. Their band comes within 0.02 eV of that edge at the zone-boundary point k = (0, 0.5, −0.5), where the gap counts as direct. Their density-of-states mass, that of one band with both spins which would hold as many carriers as all their valleys do, is 21.2 mₑ. At the edge's own wavevector, the next band of its spin lies 0.01 eV lower. Among the states within 0.1 eV of the edge, that vertical distance falls to zero. The other spin's edge lies about 2.03 eV lower.", "The gap of these bands, 1.03 eV, is well under HSE06's, 4.67, so their edges may be other states than the real ones, or have other shapes.", "The conduction band may be cerium's 4f, which r²SCAN misplaces.", "The interpolation failed our checks on a uniform k-mesh of 80 points, so these masses are from one of 245, with any finer points near the band edges.", "The remaining notes are on the crystal's structure and ground state.", "The magnetic order is undecided, since the lowest states are too close to rank with confidence.", "Beside the open 4f shell of trivalent Ce, the gap in r²SCAN+rVV10 usually opens at the 4f levels, and one of this size was typically a third of HSE06's in our tests."], "on_the_method": {"known_error": "We have no test on magnets or on crystals of molecules or on bands as narrow as its electrons' and holes', whose masses depend strongly on the functional, and whose real carriers often hop as small polarons."}}, "run_times": {"this_property": ["r²SCAN+rVV10 single point with band energies, 10 runs (56 atoms, 72 k-points, spin-polarised): from 83 s (bands at 40 k-points) to 6.8 min (bands at 320 k-points) on 16 vCPUs (Intel Xeon), summing to 33 min.", "BoltzTraP2, band interpolation and Boltzmann transport, 2 runs (56 atoms, 8 bands): 4 s (42 irreducible k-points) and 4 s (123 irreducible k-points) on 4 vCPUs (AMD EPYC).", "Together these used 8.8 vCPU-hours."]}}